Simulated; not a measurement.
{"formula": "BaSrY4O8", "space_group": "Pmc2_1", "property": "electric field gradients and quadrupole couplings", "method": {"name": "r²SCAN", "program": "dft", "known_error": "In our tests on 74 crystals, 83 quadrupole couplings of various elements lay typically 10% from the measured ones, and within 25% four times in five, though small ones can be far off."}, "notes": ["The gradients are for atoms at rest. Vzz is the tensor's principal value of largest size. A coupling is the size of eQVzz/h, for the isotope's tabulated quadrupole moment Q (Stone, IAEA, INDC(NDS)-0833, 2021). A site's number counts its element's sites in the structure's order.", "The remaining notes are on the crystal's structure and ground state.", "The gap in r²SCAN is typically 20 to 30% too narrow, by our tests."], "caution": "Some of these results are doubtful; see the notes after them.", "values": {"sites": {"Ba": {"Vzz_1e21_V_per_m2": -10.0, "asymmetry": 0.54, "isotope": "137Ba", "quadrupole_coupling_size_MHz": 57.1, "highest_NQR_line_MHz": 29.9}, "Sr": {"Vzz_1e21_V_per_m2": 2.67, "asymmetry": 0.56, "isotope": "87Sr", "quadrupole_coupling_size_MHz": 19.7, "highest_NQR_line_MHz": 3.19}, "Y1": {"Vzz_1e21_V_per_m2": 7.11, "asymmetry": 0.19}, "Y2": {"Vzz_1e21_V_per_m2": -5.8, "asymmetry": 0.5}, "Y3": {"Vzz_1e21_V_per_m2": 4.18, "asymmetry": 0.35}, "Y4": {"Vzz_1e21_V_per_m2": 6.95, "asymmetry": 0.96}, "O1": {"Vzz_1e21_V_per_m2": 1.47, "asymmetry": 0.8, "Vzz_axis": "at 90° to its shortest bond (to Y)", "isotope": "17O", "quadrupole_coupling_size_MHz": 0.91, "highest_NQR_line_MHz": 0.249}, "O2": {"Vzz_1e21_V_per_m2": -0.61, "asymmetry": 0.45, "Vzz_axis": "towards a neighbouring Y", "isotope": "17O", "quadrupole_coupling_size_MHz": 0.377, "highest_NQR_line_MHz": 0.109}, "O3": {"Vzz_1e21_V_per_m2": -1.64, "asymmetry": 0.4, "Vzz_axis": "towards a neighbouring Y", "isotope": "17O", "quadrupole_coupling_size_MHz": 1.01, "highest_NQR_line_MHz": 0.295}, "O4": {"Vzz_1e21_V_per_m2": -1.83, "asymmetry": 0.86, "Vzz_axis": "towards a neighbouring Y", "isotope": "17O", "quadrupole_coupling_size_MHz": 1.13, "highest_NQR_line_MHz": 0.306}, "O5": {"Vzz_1e21_V_per_m2": -1.51, "asymmetry": 0.92, "Vzz_axis": "towards a neighbouring Y", "isotope": "17O", "quadrupole_coupling_size_MHz": 0.933, "highest_NQR_line_MHz": 0.25}, "O6": {"Vzz_1e21_V_per_m2": -1.2, "asymmetry": 0.64, "Vzz_axis": "towards a neighbouring Y", "isotope": "17O", "quadrupole_coupling_size_MHz": 0.743, "highest_NQR_line_MHz": 0.209}, "O7": {"Vzz_1e21_V_per_m2": -0.35, "asymmetry": 0.61, "Vzz_axis": "at 76° to its shortest bond (to Y)", "isotope": "17O", "quadrupole_coupling_size_MHz": 0.218, "highest_NQR_line_MHz": 0.061}, "O8": {"Vzz_1e21_V_per_m2": 2.77, "asymmetry": 0.21, "Vzz_axis": "at 88° to its shortest bond (to Y)", "isotope": "17O", "quadrupole_coupling_size_MHz": 1.71, "highest_NQR_line_MHz": 0.509}}}, "structure": {"cell": {"a": 3.432, "b": 12.039, "c": 10.248}, "sites": [["Ba", "2a", 0, 0.1, 0], ["Sr", "2b", 0.5, 0.3987, 0.4934], ["Y", "2a", 0, 0.1428, 0.6709], ["Y", "2a", 0, 0.3628, 0.17], ["Y", "2b", 0.5, 0.1438, 0.3256], ["Y", "2b", 0.5, 0.3658, 0.8209], ["O", "2a", 0, 0.0337, 0.2654], ["O", "2a", 0, 0.2732, 0.3703], ["O", "2a", 0, 0.3304, 0.67], ["O", "2a", 0, 0.4233, 0.9573], ["O", "2b", 0.5, 0.0893, 0.5372], ["O", "2b", 0.5, 0.1793, 0.8165], ["O", "2b", 0.5, 0.2345, 0.129], ["O", "2b", 0.5, 0.4663, 0.2315]], "relaxed_in": "r²SCAN", "starting_structure": "a calculated one from the Materials Project"}, "ground_state": {"method": "r²SCAN", "program": "dft", "energy_above_hull_meV_per_atom": 4, "magnetic_order": "none"}, "notes_on_the_results": {"notes": ["By Löwdin's projections, O3's p orbital along the axis of Vzz holds 1.69 electrons, and the two across it 1.66 each on average; O4's p orbital along the axis of Vzz holds 1.69 electrons, and the two across it 1.67 each on average; O8's p orbital along the axis of Vzz holds 1.65 electrons, and the two across it 1.68 each on average. These counts move charge from anions to cations, so they compare only between sites with like neighbours, and to about 0.03 electron. In our tests an imbalance of under 0.2 electron followed the gradient poorly.", "Where the asymmetry is near 1, Vzz's sign and axis say little."]}, "run_times": {"this_property": ["r²SCAN single point with electric field gradients (28 atoms, 108 k-points): 18 s on 16 vCPUs (AMD EPYC).", "r²SCAN single point (28 atoms, 108 k-points): 28 s on 16 vCPUs (AMD EPYC).", "Together these used 12 vCPU-minutes."]}}